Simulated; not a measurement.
{"formula": "ZrCoPdIn", "space_group": "F-43m", "property": "magnetocrystalline anisotropy and orbital moments", "method": {"name": "r²SCAN with spin–orbit coupling, in the projected form, by second variation, summed by tetrahedra", "program": "dft", "known_error": "On 20 ferromagnetic metals in our tests, given their measured structures and orders, it had the measured easy direction for 16 and the anisotropy constant within a factor of two for 10, but another order can reverse its sign. r²SCAN has no unique form for spins that can tilt. On 60 random magnets with small cells, in the DFT code but with smearing, older PAW data and coarser k-meshes, the spin–orbit part in its multicollinear form, which we trust less, differed from the projected form's by a median of 21%, and had the other sign for 6. In the projected form, second variation came within 10% of self-consistent runs for 56 of the 58 of those that had both."}, "notes": ["The anisotropy is for 0 K, and includes the dipolar energy. We haven't tested the orbital moments against measurements.", "The remaining notes are on the crystal's structure and ground state.", "r²SCAN puts the magnetic metals Cr, Fe and Co too low in energy beside many of their compounds, so one that has been made can seem unstable, most of all where that element is among its competing phases.", "r²SCAN can give a metal moments that are too large, or that the real one lacks, and can choose the wrong order."], "caution": "The crystal's structure or ground state is in some doubt; see the notes after the results.", "values": {"anisotropy_constant_MJ_per_m3": -0.074, "anisotropy_energy_meV_per_magnetic_atom": -0.031, "easy_plane_at_right_angles_to": "c", "direction_is_clear_of_the_k_point_error": true, "orbital_moments_μB": {"spins along c": {"Co": 0.063, "Pd": 0.007}, "spins along a": {"Co": 0.064, "Pd": 0.0}}}, "structure": {"cell": {"a": 6.471}, "sites": [["Zr", "4a", 0, 0, 0], ["Co", "4c", 0.25, 0.25, 0.25], ["Pd", "4d", 0.75, 0.75, 0.75], ["In", "4b", 0.5, 0.5, 0.5]], "relaxed_in": "r²SCAN", "starting_structure": "a calculated one from the Open Quantum Materials Database"}, "ground_state": {"method": "r²SCAN", "program": "dft", "energy_above_hull_meV_per_atom": 5, "magnetic_order": "antiferromagnetic"}, "notes_on_the_results": {"notes": ["In the calculated order, spins are opposed in 2/3 of the Co–Co pairs at 4.58 Å and in none at 6.47 Å. The real crystal's pattern can be another.", "Spin–orbit coupling is added to the collinear state by second variation. In r²SCAN the spin moments within atomic spheres are Co ±1.76 μB.", "The spins lie in the plane at right angles to c. Along c they cost 0.0312 meV per magnetic atom more, so K = −0.074 MJ/m³, to within about 0.013 from the k-points and how they are summed. The order has less symmetry than the crystal, and this is for the domain whose spins are reversed by the shortest step along [011] and kept by that along [110].", "In meV per magnetic atom, the energy along a less that along c is made of −0.0241 from spin–orbit coupling in second variation with smearing, −0.0001 from removing the smearing and −0.0070 from the dipolar fields between the atoms (without a sample's shape). Half the change in each element's spin–orbit energy is Zr −0.0032, Co −0.0346, Pd −0.0040, In +0.0177. That splits what two elements cause together equally between them, and would add up to the first part if second order were exact.", "Orbital moments are means over a site's atoms, projected on orthogonalised (Löwdin) atomic orbitals, in second variation, and positive where parallel to the atom's spin.", "The dipolar part is summed over the spin density of the run without spin–orbit coupling. It leaves out each atom's field on itself, taking an atom to be all the points that lie nearest to it.", "In its projected form, r²SCAN sees the spin density only along the direction that is being tested, so a tilt of the spins away from that direction has no exchange field.", "The finest k-mesh has 2,048 points. The directions' energies are summed on it by tetrahedra, which have no smearing but converge more slowly with the k-mesh. The density, the spin and orbital moments and the elements' shares have a Gaussian smearing of 0.1 eV. The PAW data and the cutoff, of 561 eV, are the defaults of the DFT code.", "The remaining notes are on the crystal's structure and ground state.", "In its magnetic order, a distortion strains the crystal by up to 0.2%, which is averaged out in the structure that is given."]}, "run_times": {"this_property": ["r²SCAN single point (8 atoms, 256 k-points, spin-polarised): 22 s on 4 vCPUs (Intel Xeon).", "NumPy and SciPy, dipolar sum over the spin density: 4 s on 4 vCPUs (Intel Xeon).", "r²SCAN single point with force-theorem magnetic anisotropy, continued from the converged state (8 atoms, 256 k-points, 2,048-point k-mesh for the non-self-consistent bands, spin-polarised): 3.7 min on 4 vCPUs (Intel Xeon).", "Together these used 17 vCPU-minutes."]}}